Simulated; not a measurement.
{"formula": "TlAsS2", "space_group": "P2_1/c", "property": "formation and cohesive energy", "units": {"formation energy": "eV per atom", "cohesive energy": "eV per atom"}, "notes": ["The measured volume is a single paper's, mostly at room temperature, and other papers' can differ from it by 1 or 2%.", "These energies are for 0 K, without zero-point motion, and without spin–orbit coupling unless their method names it.", "The starting structure is a measured one from the Crystallography Open Database, with 32 atoms in the primitive cell.", "A method without structure_from relaxed the crystal itself. Its time sums all of its runs on this crystal, with any search of magnetic orders. A method with structure_from starts from that ground state, whose runs its time leaves out, and so does one with relaxed_again_from, which then relaxes the crystal by its own method. Runs on elements and free atoms, which many crystals share, are mostly left out too. Machines differ, so like runs' times can differ severalfold. K-points are counted before symmetry."], "caution": "Some of these results are doubtful; see the notes after them.", "calculated": {"the local density approximation": [{"method": "LDA", "program": "our DFT code", "notes": ["Its PAW files were made for PBE, and in tests two programs' LDA formation energies typically differed by 0.01 eV per atom, and by 0.02 in oxides."], "values": {"formation energy": -0.247}, "volume_above_measured_percent": -9.0, "vCPU_hours": 0.75, "longest_run": "Our DFT code, LDA single point (32 atoms, 12 k-points, spin-polarised): 59 s on 4 vCPUs (Intel Xeon)"}], "GGAs": [{"method": "BLYP", "program": "our DFT code", "caution": "Some of these results are doubtful; see the notes after them.", "values": {"formation energy": -0.316}, "volume_above_measured_percent": 42.2, "vCPU_hours": 1.2, "longest_run": "Our DFT code, BLYP single point (32 atoms, 12 k-points, spin-polarised): 83 s on 4 vCPUs (Intel Xeon)"}, {"method": "PBE", "program": "VASP 6.6.1", "values": {"formation energy": -0.274}, "volume_above_measured_percent": 12.6}, {"method": "PBE", "program": "our DFT code", "values": {"formation energy": -0.277}, "volume_above_measured_percent": 12.4, "vCPU_hours": 1.1, "longest_run": "Our DFT code, PBE single point (32 atoms, 12 k-points, spin-polarised): 63 s on 4 vCPUs (Intel Xeon)"}, {"method": "PBEsol", "program": "our DFT code", "values": {"formation energy": -0.251}, "volume_above_measured_percent": -3.2, "vCPU_hours": 1.2, "longest_run": "Our DFT code, PBEsol single point (32 atoms, 12 k-points, spin-polarised): 83 s on 4 vCPUs (Intel Xeon)"}, {"method": "PBEsol", "program": "VASP 6.6.1", "values": {"formation energy": -0.249}, "volume_above_measured_percent": -3.0}, {"method": "revPBE", "program": "our DFT code", "caution": "Some of these results are doubtful; see the notes after them.", "values": {"formation energy": -0.266}, "volume_above_measured_percent": 42.0, "vCPU_hours": 1.1, "longest_run": "Our DFT code, revPBE relaxation (32 atoms, 12 k-points, 18 steps): 1.7 min on 16 vCPUs (Intel Xeon)"}, {"method": "RPBE", "program": "our DFT code", "caution": "Some of these results are doubtful; see the notes after them.", "values": {"formation energy": -0.278}, "volume_above_measured_percent": 45.8, "vCPU_hours": 1.1, "longest_run": "Our DFT code, RPBE single point (32 atoms, 12 k-points, spin-polarised): 67 s on 4 vCPUs (Intel Xeon)"}], "GGAs with dispersion forces": [{"method": "BEEF-vdW", "program": "VASP 6.6.1", "values": {"formation energy": -0.315}, "volume_above_measured_percent": 18.9}, {"method": "optB86b-vdW", "program": "VASP 6.6.1", "values": {"formation energy": -0.295}, "volume_above_measured_percent": 0.4}, {"method": "optB88-vdW", "program": "VASP 6.6.1", "values": {"formation energy": -0.319}, "volume_above_measured_percent": 3.6}, {"method": "PBE+D3", "program": "our DFT code", "caution": "Some of these results are doubtful; see the notes after them.", "values": {"formation energy": -0.282}, "volume_above_measured_percent": 4.3, "vCPU_hours": 1.5, "longest_run": "Our DFT code, PBE+D3 single point (32 atoms, 12 k-points, spin-polarised): 67 s on 4 vCPUs (Intel Xeon)", "notes_on_the_results": {"notes": ["D3's coefficients change steeply with this crystal's size, which may have given it a false cell, energy, modulus or magnetic order."]}}, {"method": "rev-vdW-DF2", "program": "VASP 6.6.1", "values": {"formation energy": -0.297}, "volume_above_measured_percent": 1.5}, {"method": "revPBE+D3", "program": "our DFT code", "values": {"formation energy": -0.292}, "volume_above_measured_percent": -3.1, "vCPU_hours": 1.5, "longest_run": "Our DFT code, revPBE+D3 single point (32 atoms, 12 k-points, spin-polarised): 89 s on 4 vCPUs (Intel Xeon)"}, {"method": "rVV10", "program": "VASP 6.6.1", "values": {"formation energy": -0.303}, "volume_above_measured_percent": 3.9}, {"method": "vdW-DF-cx", "program": "VASP 6.6.1", "values": {"formation energy": -0.278}, "volume_above_measured_percent": -2.7}, {"method": "vdW-DF2", "program": "VASP 6.6.1", "values": {"formation energy": -0.369}, "volume_above_measured_percent": 19.3}, {"method": "vdW-DF3-opt2", "program": "VASP 6.6.1", "values": {"formation energy": -0.294}, "volume_above_measured_percent": 0.0}], "meta-GGAs": [{"method": "LAK", "program": "VASP 6.6.1", "values": {"formation energy": -0.4}, "volume_above_measured_percent": 13.8}, {"method": "MS2", "program": "VASP 6.6.1", "values": {"formation energy": -0.275}, "volume_above_measured_percent": 2.5}, {"method": "OFR2", "program": "VASP 6.6.1", "notes": ["In our tests this functional took one or more elements, which it isn't run on, to energies that seem too low by over 0.1 eV per atom. A compound could do the same."], "values": {"formation energy": -0.294}, "volume_above_measured_percent": -0.5}, {"method": "revTPSS", "program": "VASP 6.6.1", "notes": ["In our tests this functional took one or more elements, which it isn't run on, to energies that seem too low by over 0.1 eV per atom. A compound could do the same."], "values": {"formation energy": -0.258}, "volume_above_measured_percent": 1.3}, {"method": "r²SCAN", "program": "our DFT code", "values": {"formation energy": -0.332, "cohesive energy": 3.05}, "volume_above_measured_percent": 5.3, "vCPU_hours": 1.4, "longest_run": "Our DFT code, r²SCAN single point with band energies (32 atoms, 12 k-points, bands at 63 k-points): 46 s on 16 vCPUs (Intel Xeon)"}, {"method": "r²SCAN", "program": "VASP 6.6.1", "values": {"formation energy": -0.334, "cohesive energy": 3.03}, "volume_above_measured_percent": 5.3}, {"method": "r²SCAN", "program": "ABINIT 10.8.3", "values": {"formation energy": -0.339}, "volume_above_measured_percent": 5.4}, {"method": "r²SCAN+D3", "program": "our DFT code", "values": {"formation energy": -0.331}, "volume_above_measured_percent": 0.9, "vCPU_hours": 1.5, "longest_run": "Our DFT code, r²SCAN+D3 single point with band energies (32 atoms, 12 k-points, bands at 63 k-points): 49 s on 16 vCPUs (Intel Xeon)"}, {"method": "r²SCAN+D4", "program": "our DFT code", "values": {"formation energy": -0.342}, "volume_above_measured_percent": 3.1, "vCPU_hours": 1.5, "longest_run": "Our DFT code, r²SCAN+D4 relaxation (32 atoms, 12 k-points, 10 steps): 42 s on 16 vCPUs (Intel Xeon)"}, {"method": "r²SCAN+rVV10", "program": "our DFT code", "values": {"formation energy": -0.327, "cohesive energy": 3.22}, "volume_above_measured_percent": 0.0, "vCPU_hours": 1.3, "longest_run": "Our DFT code, r²SCAN+rVV10 relaxation (32 atoms, 12 k-points, 11 steps): 57 s on 16 vCPUs (Intel Xeon)"}, {"method": "r²SCAN-L", "program": "VASP 6.6.1", "notes": ["In our tests this functional took one or more elements, which it isn't run on, to energies that seem too low by over 0.1 eV per atom. A compound could do the same."], "values": {"formation energy": -0.348}, "volume_above_measured_percent": 6.0}, {"method": "SCAN", "program": "VASP 6.6.1", "values": {"formation energy": -0.327}, "volume_above_measured_percent": 3.7}, {"method": "r²SCAN+rVV10, corrected for spin–orbit coupling", "program": "our DFT code", "structure_from": "r²SCAN+rVV10", "spin_orbit_shift_from": {"formation energy": "r²SCAN+rVV10+SOC in our DFT code"}, "values": {"formation energy": -0.291}, "vCPU_hours": 0.31, "longest_run": "Our DFT code, r²SCAN+rVV10+SOC single point with band energies (32 atoms, 12 k-points, bands at 14 k-points): 69 s on 16 vCPUs (Intel Xeon)"}, {"method": "r²SCAN, corrected for spin–orbit coupling", "program": "our DFT code", "structure_from": "r²SCAN", "spin_orbit_shift_from": {"formation energy": "r²SCAN+SOC in our DFT code"}, "values": {"formation energy": -0.296}, "vCPU_hours": 0.2, "longest_run": "Our DFT code, r²SCAN+SOC single point with band energies (32 atoms, 8 k-points, bands at 15 k-points): 46 s on 16 vCPUs (Intel Xeon)"}], "hybrid functionals": [{"method": "B3LYP", "program": "our DFT code", "caution": "Some of these results are doubtful; see the notes after them.", "values": {"formation energy": -0.342}, "volume_above_measured_percent": 30.3, "vCPU_hours": 4.0, "longest_run": "Our DFT code, B3LYP relaxation (32 atoms, 6 k-points, 12 steps): 3.9 min on 32 vCPUs (AMD EPYC)"}, {"method": "HSE06", "program": "our DFT code", "values": {"formation energy": -0.291}, "volume_above_measured_percent": 10.2, "vCPU_hours": 2.7, "longest_run": "Our DFT code, HSE06 relaxation (32 atoms, 6 k-points, 7 steps): 78 s on 32 vCPUs (AMD EPYC)"}, {"method": "HSE06", "program": "VASP 6.6.1", "values": {"formation energy": -0.291}, "volume_above_measured_percent": 9.6}, {"method": "HSE06+D3", "program": "our DFT code", "values": {"formation energy": -0.289}, "volume_above_measured_percent": -4.1, "vCPU_hours": 2.3, "longest_run": "Our DFT code, HSE06+D3 relaxation (32 atoms, 6 k-points, 8 steps): 71 s on 32 vCPUs (AMD EPYC)"}, {"method": "HSEsol", "program": "our DFT code", "values": {"formation energy": -0.281}, "volume_above_measured_percent": -0.7, "vCPU_hours": 20, "longest_run": "Our DFT code, HSEsol relaxation (32 atoms, 6 k-points, 7 steps): 26 min on 32 vCPUs (AMD EPYC)"}, {"method": "PBE0", "program": "our DFT code", "values": {"formation energy": -0.301}, "volume_above_measured_percent": 9.7, "vCPU_hours": 2.7, "longest_run": "Our DFT code, PBE0 relaxation (32 atoms, 6 k-points, 8 steps): 92 s on 32 vCPUs (AMD EPYC)"}, {"method": "r²SCAN0", "program": "our DFT code", "values": {"formation energy": -0.343}, "volume_above_measured_percent": 5.7, "vCPU_hours": 3.0, "longest_run": "Our DFT code, r²SCAN0 relaxation (32 atoms, 6 k-points, 9 steps): 2.0 min on 32 vCPUs (AMD EPYC)"}, {"method": "r²SCANh", "program": "our DFT code", "values": {"formation energy": -0.336}, "volume_above_measured_percent": 5.5, "vCPU_hours": 2.8, "longest_run": "Our DFT code, r²SCANh relaxation (32 atoms, 6 k-points, 6 steps): 2.1 min on 32 vCPUs (AMD EPYC)"}, {"method": "HSE06, corrected for spin–orbit coupling", "program": "our DFT code", "structure_from": "HSE06", "spin_orbit_shift_from": {"formation energy": "r²SCAN+SOC in our DFT code"}, "values": {"formation energy": -0.255}, "vCPU_hours": 2.7, "longest_run": "Our DFT code, HSE06+SOC single point with band energies (32 atoms, 6 k-points, bands at 3 k-points): 4.8 min on 32 vCPUs (AMD EPYC)"}]}, "without_a_value": [{"methods": ["AM05 in VASP"], "why": "It ran, and gave no value of this that we count. Its report says: Elemental S couldn't be calculated in AM05, so there is no formation energy."}], "notes_on_the_results": {"notes_on_several_methods": [{"methods": ["BLYP", "revPBE", "RPBE", "B3LYP"], "note": "Its relaxation moved far from the starting structure, so its bonding may differ from the real crystal's."}, {"methods": ["r²SCAN", "r²SCAN, corrected for spin–orbit coupling"], "note": "Its formation energy is from hcp Tl (space group P6_3/mmc), black As (space group Cmce, not its usual form) and orthorhombic S₈ (space group Fddd)."}]}}